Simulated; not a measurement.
{"formula": "Zr3CN2", "space_group": "C2/c", "property": "band gap", "method": {"name": "HSE06, without phonons or spin–orbit coupling", "program": "dft", "known_error": "In our tests HSE06 closed several narrow gaps, of up to 0.3 eV, and an optical one of 0.75 eV. A zero can also be false where the real crystal has a lower symmetry."}, "notes": ["The calculation keeps the crystal's symmetry, so it could miss a gap that needs orbitals or charges to order, or atoms to pair."], "structure": {"cell": {"a": 5.673, "b": 9.817, "c": 5.673, "beta": 109.59}, "sites": [["Zr", "4c", 0.25, 0.25, 0], ["Zr", "8f", 0.2464, 0.0819, 0.5029], ["C", "4e", 0, 0.9173, 0.25], ["N", "4e", 0, 0.2489, 0.25], ["N", "4e", 0, 0.5833, 0.25]], "relaxed_in": "r²SCAN", "starting_structure": "a calculated one from the Alexandria database"}, "values": {"band_gap_eV": 0.0}, "ground_state": {"method": "r²SCAN", "program": "dft", "energy_above_hull_meV_per_atom": 0, "band_gap_eV": 0.0, "magnetic_order": "none"}, "run_times": {"this_property": ["HSE06 single point with band energies (12 atoms, 5×5×5 k-mesh, bands at 9 k-points): 25 s on 16 vCPUs (AMD EPYC)."]}}